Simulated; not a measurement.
{"formula": "Bi2AlS4I", "space_group": "C2/m", "property": "refractive index and optical absorption", "method": {"name": "r²SCAN+rVV10 by independent particles, moved to HSE06's gap, without excitons, local fields, phonons or spin–orbit coupling", "program": "dft", "known_error": "In our tests on 54 crystals with direct gaps over 1.2 eV, it missed the refractive index measured below the gap by 3% on average, while Abbe numbers were about a quarter too high, and absorption near the edge was often only half the measured."}, "notes": ["Local fields would lower the index and the absorption most for light polarised perpendicular to its layers. In our tests on four layered semiconductors, that index less the one within the layers was 0.2 to 0.6 too high, so a large birefringence may be half the real one, and a small one many times too small or of the wrong sign. If p, d or f levels of Bi and I form a band edge, spin–orbit coupling mixes them, which can shrink the spread between polarisations.", "The onsets share the error of HSE06's gap. In our tests on 56 compounds of Tl, Pb or Bi, HSE06 without spin–orbit coupling missed the measured gap by 0.5 eV on average, and was usually too wide.", "Coordinates of k are in the reciprocal axes of the conventional cell.", "The remaining notes are on the crystal's structure and ground state.", "Without spin–orbit coupling, the gap in r²SCAN+rVV10 of a compound of Pb, Bi or Po can be far wider than the real one, as it is in PbTe and Bi₂Te₃.", "With spin–orbit coupling a gap in r²SCAN+rVV10 is usually too narrow, so it needn't be nearer the real one than the gap without."], "caution": "Some of these results are doubtful; see the notes after them.", "values": {"refractive_index_at_long_wavelengths": 2.95, "electronic_permittivity": 8.72, "refractive_index_at_589_nm": 3.32, "refractive_index_at_589_nm_by_polarisation": {"at 21° from c": 3.06, "along b": 3.41, "at 47° from a": 3.48}, "birefringence_at_long_wavelengths": 0.308, "birefringence_at_589_nm": 0.421, "abbe_number": null, "onset_of_direct_absorption_at_1_per_μm_eV": 2.35, "onset_above_band_gap_eV": 0.08, "onset_of_direct_absorption_at_10_per_μm_eV": 2.97, "direct_absorption_at_589_nm_per_μm": 0, "efficiency_of_an_ideal_solar_cell_0.5_μm_thick_by_direct_absorption_percent": 14.6}, "structure": {"cell": {"a": 12.049, "b": 3.821, "c": 9.902, "beta": 116.26}, "sites": [["Bi", "4i", 0.2098, 0, 0.7747], ["Al", "2a", 0, 0, 0], ["S", "4i", 0.1489, 0, 0.2555], ["S", "4i", 0.3904, 0, 0.056], ["I", "2d", 0, 0.5, 0.5]], "relaxed_in": "r²SCAN+rVV10", "starting_structure": "a calculated one, made by putting other elements into a structure from the Materials Project or the Crystallography Open Database and relaxing it with the learned potential PET-OMat"}, "ground_state": {"method": "r²SCAN+rVV10", "program": "dft", "energy_above_hull_meV_per_atom": 38, "magnetic_order": "none"}, "notes_on_the_results": {"notes": ["Every transition is moved up by 0.39 eV, which makes the least direct gap 2.28 eV, as in HSE06. That is also its band gap, to within 0.02 eV.", "The transition across r²SCAN+rVV10's least direct gap, at the zone-boundary point k = (1, 0, 0), is allowed: its Kane energy 2|p|²/m is 1.72 eV, as a mean over polarisations.", "Some polarisation reaches 1 per μm at 2.31 eV, and at 2.59 eV all of them do, a spread of 0.28 eV. The first polarisation lies along b and the last at 9° from a, 90° apart.", "Up to 9 eV, the mean ε₂, smoothed by 0.1 eV, has a peak of 18 at 4.3 eV.", "The mean index rises by 0.3794 from 656 to 486 nm, for an Abbe number of 6.1, which doesn't count, since the crystal absorbs at or near those wavelengths.", "Sunlight (AM1.5G) offers 9.4 mA/cm² above the band gap of 2.27 eV, of which a film 500 nm thick on a mirror, with no reflection at its front, absorbs 8.0. With only the radiative loss of a perfect absorber with that gap, a film's efficiency would be 14.6%.", "Spin–orbit coupling, which is left out, narrows the least direct gap by 0.73 eV, and may move the onsets by as much. The absorption at 589 nm could then be much stronger. A solar cell's efficiency could be far from this one."]}, "run_times": {"this_property": ["HSE06 single point with band energies (8 atoms, 54 k-points, bands at 7 k-points): 22 s on 16 vCPUs (Intel Xeon).", "r²SCAN+rVV10 single point with independent-particle optics (8 atoms, 108 k-points, 75 bands, k·p interpolation between the k-points): 55 s on 4 vCPUs (Intel Xeon).", "r²SCAN+rVV10 single point with independent-particle optics (8 atoms, 108 k-points, 1 k-point for the optics, 15 empty bands): 29 s on 4 vCPUs (Intel Xeon).", "Together these used 11 vCPU-minutes."]}}